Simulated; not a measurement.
{"property": "how strain changes a hop's barrier", "host": "fcc Ir", "formula": "Ir", "defect": "Re on a site of Ir paired with a vacancy of Ir", "symbol": "Re_Ir–v_Ir", "method": "Plane-wave PAW DFT, in a supercell of 108 sites with 4×4×4 k-points, Methfessel–Paxton smearing of 0.2 eV and the defect's own symmetry, at 0 K and without vibrations, dispersion or spin–orbit coupling. The starts are the lowest form and the highest saddle of the lowest path for long-range travel that a search with elastic bands had found in r²SCAN, without strain and with an older build. That path keeps the vacancy within 3.9 Å of the guest. PBEsol relaxed the atoms to 0.005 eV/Å without strain, and to 0.01 at each strain of the series. The saddle, to twice those forces, came from a minimum-mode search on 2×2×2 k-points that tested its curvature and order once but not its ends, and was mostly followed by relaxations across that mode and our own Newton steps along it. r²SCAN and RPBE each moved the atoms again, without strain. Each method has its own lattice and elastic constants, and its cutoff's middle is 390 eV in PBEsol, 570 eV in r²SCAN and 390 eV in RPBE. Each relaxed cell was searched for lower electronic states of that symmetry. A strained one starts from the unstrained structure and magnetic order, so another form may come lower under strain. Dipoles come from the stress less the perfect supercell's, averaged over the defect's own symmetry.", "known_error": "This kind missed its check against measurements. The main methods missed five measured migration volumes, all small and four of them in metals, by 93% of their mean size on average, and one in its sign. PBEsol came within 15% on average of ten activation volumes of diffusion in Cu, Ag, Au and Al, but those are mostly the vacancy's formation. Five interstitials' anisotropies at rest in bcc metals came within 4% on average, though four were measured only as one range. No compound or saddle's anisotropy was checked. The k-mesh suits the barrier and the migration volume, in which its error mostly cancels, but is coarse for each state's own relaxation volume and dipole. ", "definitions": "Strain and stress are positive in tension. The conventional cell's a lies along x and its b in the plane of x and y, and tensors are listed as xx, yy, zz, yz, xz and xy. The elastic dipole is minus the formation energy's slope in the strain, with the atoms' chemical potentials fixed. The relaxation volume is that energy's slope in the pressure, where 1 Å³ is 6.24 meV/GPa. It's the crystal's change of volume at a fixed number of sites. An atom's listed neighbours are only its nearest, and may leave out bonds that are over about a tenth longer. So these volumes and the series leave out the new site that a vacancy's atom may take elsewhere, which its formation volume and enthalpy would include. The barrier is the saddle's energy over the lowest form's, which needn't lie beside it, and leaves out the defect's formation. The migration dipole is the saddle's less the mean over the lowest form's orientations, and a positive migration volume means that pressure raises the barrier. Under biaxial strain the crystal is a film on the named plane with a free face, and under uniaxial stress a bar along the named direction with free sides, both by linear elasticity. Slopes are for the printed orientation under each equivalent plane or direction. The series takes at each sign the one that lowers the energy most, as if the defect could turn, and does so for the form and the saddle separately, so it gives the easiest copy of this hop, which needn't be enough for long-range travel. The barrier's slopes hold only while a strain splits the lowest form's orientations by less than kT.", "notes": ["Another form lay within 0.15 eV of the lowest, and could fall below it under strain.", "In PBEsol the search for lower electronic states lowered the saddle by 0.04 eV, and the values are for that lower state."], "host_crystal": {"space_group": "Fm-3m", "a_b_c_Å": {"PBEsol": [3.83, 3.83, 3.83], "r²SCAN": [3.845, 3.845, 3.845], "RPBE": [3.886, 3.886, 3.886]}, "volume_per_atom_Å3": {"PBEsol": 14.05, "r²SCAN": 14.21, "RPBE": 14.67}, "bulk_modulus_GPa": {"PBEsol": 387, "r²SCAN": 378, "RPBE": 332}, "elastic_constants_in_PBEsol_GPa": {"C11": 649, "C12": 257, "C44": 286}}, "lowest_form": {"structure_in_PBEsol": {"point_group_within_0.04_Å": "4mm", "in_words": "One Re has 12 Ir at 2.67 to 2.71 Å, and lies on a site of Ir, which in the perfect crystal has 12 neighbours at a mean 2.71 Å. A site of Ir, which in the perfect crystal has 12 neighbours at a mean 2.71 Å, is empty, with 12 Ir at 2.67 Å from its middle.", "nearest_atoms_Å": ["Re 1.90 0.00 0.00", "Ir 0.00 1.88 0.00", "Ir 0.00 0.00 1.88", "Ir -3.79 1.89 0.00", "Ir -3.79 0.00 1.89", "Ir -1.90 1.89 1.89", "Ir 0.00 -1.88 0.00", "Ir 0.00 0.00 -1.88", "Ir -3.79 -1.89 0.00", "Ir -1.90 -1.89 1.89", "Ir -3.79 0.00 -1.89", "Ir -1.90 1.89 -1.89", "Ir -1.90 -1.89 -1.89", "Ir 1.93 1.90 1.90", "Ir 1.93 -1.90 1.90", "Ir 1.93 1.90 -1.90", "Ir 1.93 -1.90 -1.90", "Ir 3.83 1.90 0.00", "Ir 3.83 0.00 1.90", "Ir 3.83 -1.90 0.00"]}, "Bader_charges_and_volumes_in_PBEsol": "Re +0.76 e and 12.6 Å³", "elastic_dipole_eV": {"PBEsol": [-12.0, -12.1, -12.1, 0.0, 0.0, 0.0], "r²SCAN": [-12.1, -12.1, -12.1, 0.0, 0.0, 0.0], "RPBE": [-10.9, -11.0, -11.0, 0.0, 0.0, 0.0]}, "relaxation_volume_Å3": {"PBEsol": -5.0, "r²SCAN": -5.1, "RPBE": -5.3}}, "saddle": {"structure_in_PBEsol": {"point_group_within_0.04_Å": "mmm", "in_words": "One Re lies between the sites, with 4 Ir at 2.46 Å. A site of Ir, which in the perfect crystal has 12 neighbours at a mean 2.71 Å, is empty, with 11 Ir at 2.59 to 2.81 Å from its middle. A second has the same distances. The largest moments, in μB, are 0.73 on Re.", "nearest_atoms_Å": ["Re 0.00 0.00 0.00", "Ir 0.98 -0.98 2.03", "Ir -0.98 0.98 2.03", "Ir 0.98 -0.98 -2.03", "Ir -0.98 0.98 -2.03", "Ir -2.77 0.89 0.00", "Ir -0.89 2.77 0.00", "Ir 2.77 -0.89 0.00", "Ir 0.89 -2.77 0.00", "Ir 2.86 2.86 0.00", "Ir -2.86 -2.86 0.00", "Ir -2.86 -0.97 1.91", "Ir 0.97 2.86 1.91", "Ir 2.86 0.97 1.91", "Ir -0.97 -2.86 1.91", "Ir -2.86 -0.97 -1.91", "Ir 0.97 2.86 -1.91", "Ir 2.86 0.97 -1.91", "Ir -0.97 -2.86 -1.91"]}, "change_in_the_cell's_moment_μB": {"PBEsol": 1.0, "r²SCAN": 1.2, "RPBE": 1.1}, "guest's_moment_μB": {"PBEsol": 0.7, "r²SCAN": 1.0, "RPBE": 0.9}, "Bader_charges_and_volumes_in_PBEsol": "Re +0.80 e and 15.5 Å³", "elastic_dipole_eV": {"PBEsol": [-9.4, -9.4, 7.8, 0.0, 0.0, 2.3], "r²SCAN": [-8.9, -8.9, 9.1, 0.0, 0.0, 3.0], "RPBE": [-8.2, -8.2, 8.1, 0.0, 0.0, 2.6]}, "relaxation_volume_Å3": {"PBEsol": -1.5, "r²SCAN": -1.2, "RPBE": -1.3}}, "hop": {"largest_moves_between_its_ends": "Re by (1.9, 1.9, 0.0) Å", "barrier_eV": {"PBEsol": 3.52, "r²SCAN": 3.3, "RPBE": 3.19}, "migration_dipole_eV": {"PBEsol": [2.7, 2.7, 19.9, 0.0, 0.0, 2.3], "r²SCAN": [3.2, 3.2, 21.1, 0.0, 0.0, 3.0], "RPBE": [2.7, 2.7, 19.0, 0.0, 0.0, 2.6]}, "migration_volume_Å3": {"PBEsol": 3.5, "r²SCAN": 3.9, "RPBE": 3.9}, "slopes_of_the_barrier": {"meV_per_%_of_biaxial_strain": {"(1 1 1), (1 1 -1)": {"PBEsol": -102, "r²SCAN": -107, "RPBE": -96}, "(1 -1 -1), (1 -1 1)": {"PBEsol": -149, "r²SCAN": -167, "RPBE": -148}}, "meV_per_%_of_strain_under_uniaxial_stress": {"[1 0 0], [0 1 0]": {"PBEsol": 37, "r²SCAN": 36, "RPBE": 33}, "[0 0 1]": {"PBEsol": -183, "r²SCAN": -194, "RPBE": -175}}}, "classical_rates_with_an_assumed_prefactor_of_1e13_per_s": {"at_400_°C": {"log10_of_hops_per_s": {"PBEsol": -13.4, "r²SCAN": -11.7, "RPBE": -10.9}, "factor_at_1_GPa_of_pressure": {"PBEsol": 0.69, "r²SCAN": 0.66, "RPBE": 0.66}, "range_of_the_methods_in_decades": 2.5}}}, "agreement_of_the_methods": "Each of the defect's volumes and slopes has 3 methods. Of the 7 that aren't close to zero, they agree on every sign, and their range is a median 11% of the largest size.", "series_in_PBEsol": {"hydrostatic_pressure": {"volume_change_%": [-1.5, 0.0, 1.5], "pressure_GPa": [6.04, 0.0, -5.57], "lowest_form": {"mean_distance_from_Re_to_its_12_nearest_Ir_Å": [2.678, 2.691, 2.703], "mean_distance_from_an_empty_site_of_Ir_to_its_neighbours_Å": [2.655, 2.671, 2.689]}, "saddle": {"mean_distance_from_Re_to_its_4_nearest_Ir_Å": [2.446, 2.458, 2.469], "mean_distance_from_an_empty_site_of_Ir_to_its_neighbours_less_any_that_has_left_its_site_Å": [2.702, 2.717, 2.732]}, "barrier_eV": [3.649, 3.522, 3.397]}, "biaxial_strain_on_(1 1 1)_unless_another_is_named": {"strain_%": [-2.0, -1.0, 0.0, 1.0, 2.0], "stress_GPa": [-19.63, -9.21, 0.0, 8.11, 15.22], "volume_change_per_unit_strain": 1.49, "lowest_form": {"mean_distance_from_Re_to_its_12_nearest_Ir_Å": [2.666, 2.678, 2.691, 2.703, 2.715], "mean_distance_from_an_empty_site_of_Ir_to_its_neighbours_Å": [2.638, 2.655, 2.671, 2.689, 2.707]}, "saddle": {"plane": ["(1 1 1)", "(1 1 1)", null, "(1 -1 -1)", "(1 -1 -1)"], "mean_distance_from_Re_to_its_4_nearest_Ir_Å": [2.433, 2.445, 2.458, 2.468, 2.479], "mean_distance_from_an_empty_site_of_Ir_to_its_neighbours_less_any_that_has_left_its_site_Å": [2.686, 2.701, 2.717, 2.732, 2.747]}, "barrier_eV": [3.661, 3.609, 3.522, 3.365, 3.191]}, "uniaxial_stress_along_[1 0 0]_unless_another_is_named": {"strain_%": [-1.0, 0.0, 1.0], "stress_GPa": [-5.1, 0.0, 4.96], "volume_change_per_unit_strain": 0.43, "lowest_form": {"direction": ["[0 1 0]", null, "[1 0 0]"], "mean_distance_from_Re_to_its_12_nearest_Ir_Å": [2.687, 2.691, 2.694], "mean_distance_from_an_empty_site_of_Ir_to_its_neighbours_Å": [2.667, 2.671, 2.676]}, "saddle": {"direction": ["[1 0 0]", null, "[0 0 1]"], "mean_distance_from_Re_to_its_4_nearest_Ir_Å": [2.459, 2.458, 2.47], "mean_distance_from_an_empty_site_of_Ir_to_its_neighbours_less_any_that_has_left_its_site_Å": [2.713, 2.717, 2.721]}, "barrier_eV": [3.475, 3.522, 3.338]}}, "run_times": ["PBEsol relaxation and search for lower states of the perfect supercell, in the DFT code (108 atoms): 64 s on 32 vCPUs (AMD EPYC).", "PBEsol relaxation and search for lower states, in the DFT code (107 atoms): 511 s on 32 vCPUs (AMD EPYC).", "PBEsol relaxations and searches for lower states under strain of the perfect supercell, in the DFT code, 6 runs (108 atoms): 132 to 537 s each on 32 vCPUs (AMD EPYC).", "PBEsol relaxations and searches for lower states under strain, in the DFT code, 3 runs (107 atoms): 977 to 6,725 s each on 32 vCPUs (AMD EPYC, Intel Xeon).", "PBEsol saddle search, in the DFT code (107 atoms): 855 s on 32 vCPUs (Intel Xeon).", "PBEsol saddle search and search for lower states, in the DFT code (107 atoms): 1,556 s on 32 vCPUs (AMD EPYC 9755).", "PBEsol saddle searches and searches for lower states under strain, in the DFT code, 3 runs (107 atoms): 2,104 to 6,296 s each on 32 vCPUs (AMD EPYC 9755, Intel Xeon).", "r²SCAN relaxation and search for lower states of the perfect supercell, in the DFT code (108 atoms): 136 s on 32 vCPUs (AMD EPYC).", "r²SCAN relaxation and search for lower states, in the DFT code (107 atoms): 1,342 s on 32 vCPUs (AMD EPYC).", "r²SCAN saddle search and search for lower states, in the DFT code (107 atoms): 1,031 s on 32 vCPUs (AMD EPYC).", "RPBE relaxation and search for lower states of the perfect supercell, in the DFT code (108 atoms): 66 s on 32 vCPUs (AMD EPYC).", "RPBE relaxation and search for lower states, in the DFT code (107 atoms): 583 s on 32 vCPUs (AMD EPYC).", "RPBE saddle search and search for lower states, in the DFT code (107 atoms): 1,010 s on 32 vCPUs (AMD EPYC 9755)."]}